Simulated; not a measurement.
{"what": "the Si 2p, O 1s and N 1s XPS lines at a defect", "defect": "a dangling bond on Si, backed by three N", "place": "2.3 Å into the amorphous Si₃N₄ from interface 1, Si₃N₄ under SiO₂", "stack": "SiO₂ on Si₃N₄ (model 2)", "series": ["XPS lines: the dangling bonds of one stack, in a stack of SiO₂ on Si₃N₄ (model 2)"], "model": "The clean cell has 264 atoms and is 11.3 × 11.3 Å in the plane. It repeats 14 Å of amorphous Si₃N₄ and 12 Å of amorphous SiO₂, with no vacuum. The two glasses are one small, fully bonded network, of about 2.8 g/cm³ in the nitride and 2.3 in the oxide. 11% of the nitride's atoms are H, which its band edges and permittivity leave out. The cell is one of 48 networks that were annealed by switching bonds under a model of springs, with 17 H atoms on chosen sorts of site. The learned potential PET-MAD relaxed the lowest, and r²SCAN chose among eight for a low energy, a clean gap and a usual density. The cell was aged until 47 anneals and pushes with PET-MAD proposed nothing that r²SCAN put 0.01 eV lower. r²SCAN then relaxed its atoms and its period. A real interface has many local structures, and this is only one.", "method": "XPS binding energies by ΔSCF in VASP 6.6.1, with plane waves to 420 eV and PAW potentials, in the screened hybrid HSE06, the meta-GGA r²SCAN and the GGA PBEsol, each self-consistent. A binding energy is the total energy with one core electron taken from one atom, less the ground state's, with the atoms held. The valence electrons relax about the hole. The hole is spherical and has no spin, and the other core electrons are frozen, so there are no multiplets, spin–orbit splittings, satellites or widths. The structures were relaxed beforehand in our DFT code's HSE06. The runs have the one k-point (¼, ¼, ¼). The electron leaves the cell, and the hole's periodic images are removed by this study's own solution of Komsa and Pasquarello's model, with the layers' calculated optical permittivities. That leaves a lone hole at its nearest interface, with the thick layer on each side going on for ever, and with any layer of under 8.5 Å between them as it is. No layer has free carriers. The defect has the lowest form that a search found near its site, from starts that were built by rule or proposed by learned potentials. It's named as it was built, and its bonds show what it became. Only a few of the added and near atoms have a hole. Most near ones were picked for a bond to an added atom or for the largest change of their potential in our DFT code, so they aren't typical. Each charge has the spin that a search for lower electronic states found in our DFT code, and keeps it with the hole. Of the charges that stayed at the defect, those given are up to three that HSE06 has lowest as the Fermi level crosses the gap of amorphous Si₃N₄, with the one at its top, and the neutral one of a bare O vacancy. None under −4 was tried, and those over +4 only for some impurities and added protons. The defect's own images are removed by that model too, with static permittivities, and its cell is lined up with the clean stack at the far atoms. The PAW files are H, N, O and Si_GW. VASP's warning from BRMIX comes once, as a charged cell's run starts from neutral atoms' densities, and is harmless there. Where mixing didn't settle, a run went on by direct minimisation, and any error from FEXCP is that first try's.", "known_errors": "Against measurements, this study's HSE06 values (r²SCAN's at metals) were off on average by 0.32 eV (28.4%) in 55 shifts of atoms at interfaces or defects (with the right sign in 50 of the 51 of 0.3 eV or more), 0.33 eV (12.1%) in 16 shifts between layers (with the right sign in 16 of the 16 of 0.3 eV or more) and 0.42 eV (42% of a typical shift of 1 eV) in 38 lines counted from another element's or from a metal's Fermi level. Our marks are 25% with nine right signs in ten for each of the first two groups, and 0.5 eV for the third. By those, the first misses. Without GeO₂'s values, whose miss led us to change Ge's PAW file, the first group was 0.29 eV (26.6%) off, and the first misses. 49 more measured values have no calculated one. A measured peak's assignment to a bonding is itself often inferred, and some were measured on another shell, as Ga's and Ge's 3d. Of the shifts in the first two groups, Si's 36 were 0.20 eV (10.8%) off; O's 12 were 0.50 eV (32.1%) off. As a test of the frozen core, HSE06's shifts between gas molecules were set against all-electron ΔSCF in PySCF: Si 2p was, on average over 5 shifts, 0.26 eV (12%) too large; O 1s was, on average over 15 shifts, 0.02 eV (1%) off; N 1s was, on average over 5 shifts, 0.07 eV (2%) off. In r²SCAN, a cell of twice the area moved six shifts in three clean stacks by up to 0.04 eV (4% of a shift of 1 eV), and a 4 × 4 mesh of k-points by up to 0.01. A shift between two layers includes this model's interface dipole. Its error can only be judged from the band offsets, which have the functional's own error too. In our DFT code's HSE06 its barrier for holes from amorphous Si₃N₄ into amorphous SiO₂, as a mean over its interfaces, is 0.03 eV (1%) over one laboratory's measurement. Over this study's defects the size checks average 0.02, 0.03 and 0.07 eV at charges 0, ±1 and ±2 (about 9, 3 and 6% of the initial-state changes), though far-reaching forms have none. At ±3 and ±4, where few have one, the correction for the defect's images averages 0.4 eV (25%). No higher charge has one, so those are the least sure. ", "notes": ["An unpaired electron splits the lines of the atoms that it lies on, and the values are of the mean.", "No value is given where a run didn't converge or gave no result. That is so in HSE06 for Si100 in charge +1.", "No value is given where the hole pulls an empty level under the filled ones, and draws electrons into it, which sudden photoemission need not do. That is so in r²SCAN and PBEsol for Si100 in charge +1 and Si100 in charge 0.", "A hole and its periodic images can pull an empty level under the filled ones, and the lowest state then has electrons in that level, which sudden photoemission need not put there. Where that happened or was likely, or the run didn't settle, the value is instead that of the state which direct minimisation reaches from the ground state's orbitals, with no empty bands, of which VASP warns. That is so in PBEsol for O219 in charge +1.", "No value is given where it wasn't run, as r²SCAN's hole had drawn electrons into an empty level. That is so in HSE06 for Si100 in charge 0."], "conventions": "A shift is positive where the binding energy is higher, and counts from a layer's mean line in the clean stack: Si 2p and N 1s from that of the amorphous Si₃N₄ and O 1s from that of the amorphous SiO₂. A mean line is that of the layer's regular inner atoms, with their mean initial state and the mean screening of up to three of them. A shift's initial-state part is that of the core's Kohn–Sham level in the ground state, and its final-state part is the rest, which comes from how the hole is screened. Each binding energy is calculated as a difference from the same line in a gas, and put on an absolute scale by the measured Si 2p at 107.3 eV in SiH₄ (as given in Ozaki, arXiv:1607.05544, 2016), O 1s at 539.9 eV in H₂O (as given in Huang, J. Chem. Theory Comput., 20, 7990, 2024) and N 1s at 405.56 eV in NH₃ (as given in Huang, J. Chem. Theory Comput., 20, 7990, 2024). A shift uses no measured value. The valence edge of amorphous Si₃N₄ is its bulk's, at the layer's middle in the clean stack, in each functional's own bands, and a crystal's includes spin–orbit coupling. Its distance from this cell's last filled level is our DFT code's, with r²SCAN's for PBEsol. A measurement from the Fermi level is higher by that level's height over the edge. An IAO charge is an atom's charge in our DFT code's intrinsic atomic orbitals, in HSE06, without the hole. Atoms keep their numbers in the clean stack. A depth counts from the plane that divides two layers, which an interface's own atoms can lie on either side of. Both interfaces are Si₃N₄ under SiO₂. Added atoms follow the last. A change is an atom's binding energy with the defect, less its own in the clean stack. Places in Å count from the defect's centre, with z across the layers. A size check is what a cell of twice the area, relaxed again, would add to a line's initial-state part, going by the potential at that atom in our DFT code's HSE06. The values don't include it.", "mean_lines_of_the_clean_stack": [{"line": "Si 2p", "layer": "amorphous Si₃N₄", "inner_atoms": 33, "of_which_a_hole_counts_in_the_mean": 3, "shift_eV": "the zero", "Si 2p binding energy from the valence edge of amorphous Si₃N₄, eV": {"HSE06": 100.48, "r²SCAN": 101.05, "PBEsol": 101.17}, "standard_deviation_of_their_initial_state_shifts_in_PBEsol_eV": 0.27, "slope_of_the_layer's_initial_state_shifts_along_z_in_PBEsol_eV_per_nm": 0.07, "part of the line that is screening by the other layers, in the continuum model, eV": 0.05}, {"line": "N 1s", "layer": "amorphous Si₃N₄", "inner_atoms": 41, "of_which_a_hole_counts_in_the_mean": 3, "shift_eV": "the zero", "N 1s binding energy from the valence edge of amorphous Si₃N₄, eV": {"HSE06": 396.01, "r²SCAN": 396.57, "PBEsol": 396.96}, "standard_deviation_of_their_initial_state_shifts_in_PBEsol_eV": 0.35, "slope_of_the_layer's_initial_state_shifts_along_z_in_PBEsol_eV_per_nm": 0.07, "part of the line that is screening by the other layers, in the continuum model, eV": 0.04}, {"line": "Si 2p", "layer": "amorphous SiO₂", "inner_atoms": 17, "of_which_a_hole_counts_in_the_mean": 3, "shift_eV": {"HSE06": 1.93, "r²SCAN": 1.95, "PBEsol": 1.85}, "Si 2p binding energy from the valence edge of amorphous Si₃N₄, eV": {"HSE06": 102.41, "r²SCAN": 103.0, "PBEsol": 103.02}, "standard_deviation_of_their_initial_state_shifts_in_PBEsol_eV": 0.23, "slope_of_the_layer's_initial_state_shifts_along_z_in_PBEsol_eV_per_nm": -0.15, "part of the line that is screening by the other layers, in the continuum model, eV": -0.1}, {"line": "O 1s", "layer": "amorphous SiO₂", "inner_atoms": 36, "of_which_a_hole_counts_in_the_mean": 3, "shift_eV": "the zero", "O 1s binding energy from the valence edge of amorphous Si₃N₄, eV": {"HSE06": 531.26, "r²SCAN": 531.92, "PBEsol": 532.17}, "standard_deviation_of_their_initial_state_shifts_in_PBEsol_eV": 0.17, "slope_of_the_layer's_initial_state_shifts_along_z_in_PBEsol_eV_per_nm": -0.15, "part of the line that is screening by the other layers, in the continuum model, eV": -0.1}], "the_same_atoms_in_the_clean_stack": [{"atom": "Si100", "place": "2.3 Å into the amorphous Si₃N₄ from interface 1", "bonds_angstrom": {"H101": 1.461, "N30": 1.706, "N62": 1.766, "N32": 1.767}, "iao_charge": 1.27, "Si 2p shift, eV": {"HSE06": 0.11, "r²SCAN": 0.11, "PBEsol": 0.1}, "parts_of_PBEsol's_shift_eV": {"initial_state": -0.06, "final_state": 0.16}}, {"atom": "O219", "place": "2.1 Å into the amorphous Si₃N₄ from interface 1", "bonds_angstrom": {"Si124": 1.679, "Si158": 1.688}, "bond_angles_degrees": [116], "iao_charge": -0.91, "O 1s shift, eV": {"HSE06": -0.74, "r²SCAN": -0.75, "PBEsol": -0.73}, "parts_of_PBEsol's_shift_eV": {"initial_state": 0.07, "final_state": -0.8}}, {"atom": "N32", "place": "0.6 Å into the amorphous Si₃N₄ from interface 1", "bonds_angstrom": {"Si158": 1.718, "Si163": 1.737, "Si100": 1.767}, "bond_angles_degrees": [109, 121, 121], "iao_charge": -1.13, "N 1s shift, eV": {"HSE06": 0.44, "r²SCAN": 0.44, "PBEsol": 0.42}, "parts_of_PBEsol's_shift_eV": {"initial_state": 0.2, "final_state": 0.22}}], "with_the_defect": [{"charge": "+1", "net_spin_moment_mu_B": 0, "Fermi levels at which our DFT code's HSE06 has it lowest of the charges that stayed at the defect, in eV over the valence edge of amorphous Si₃N₄ where that layer comes nearest, in a gap of 4.44 eV": [0.0, 1.38], "place": "2.0 Å into the amorphous Si₃N₄ from interface 1", "new_bonds_angstrom": {"Si100–O219": 1.81}, "atoms_with_a_hole": [{"atom": "Si100", "which": "0.0 Å from the defect's centre", "place": "2.0 Å into the amorphous Si₃N₄ from interface 1", "bonds_angstrom": {"N30": 1.686, "N32": 1.709, "N62": 1.725, "O219": 1.807}, "iao_charge": 1.56, "size_check_eV": -0.01}, {"atom": "O219", "which": "1.8 Å from the defect's centre", "place": "2.1 Å into the amorphous Si₃N₄ from interface 1", "bonds_angstrom": {"Si124": 1.797, "Si100": 1.807, "Si158": 1.861}, "bond_angles_degrees": [84, 93, 115], "iao_charge": -0.83, "O 1s shift, eV": {"HSE06": 1.45, "r²SCAN": 1.39, "PBEsol": 1.29}, "parts_of_PBEsol's_shift_eV": {"initial_state": 2.34, "final_state": -1.05}, "change_eV": {"HSE06": 2.18, "r²SCAN": 2.14, "PBEsol": 2.02}, "parts_of_PBEsol's_change_eV": {"initial_state": 2.28, "final_state": -0.26}, "size_check_eV": 0.01}, {"atom": "N32", "which": "1.7 Å from the defect's centre", "place": "0.4 Å into the amorphous Si₃N₄ from interface 1", "bonds_angstrom": {"Si158": 1.705, "Si100": 1.709, "Si163": 1.739}, "bond_angles_degrees": [102, 116, 124], "iao_charge": -1.12, "N 1s shift, eV": {"HSE06": 1.67, "r²SCAN": 1.63, "PBEsol": 1.56}, "parts_of_PBEsol's_shift_eV": {"initial_state": 1.32, "final_state": 0.24}, "change_eV": {"HSE06": 1.23, "r²SCAN": 1.2, "PBEsol": 1.14}, "parts_of_PBEsol's_change_eV": {"initial_state": 1.11, "final_state": 0.03}, "size_check_eV": -0.02}], "near_atoms_angstrom": {"Si100": [0.0, 0.0, 0.0], "N30": [0.05, 1.67, -0.19], "N32": [-0.36, -0.22, 1.66], "N62": [1.33, -0.38, -1.03], "O219": [-0.48, -1.74, -0.11], "Si124": [1.21, -1.99, -0.66], "Si158": [-0.76, -1.87, 1.72], "Si134": [1.61, 2.09, 0.37], "Si163": [0.71, 0.58, 2.77], "Si188": [-1.25, 2.74, 0.11], "N40": [1.79, 1.61, 2.02], "Si149": [2.88, 0.36, -1.53], "H97": [-0.82, 2.46, -2.1], "N64": [2.16, -2.5, 0.68], "N31": [3.01, 1.68, -0.49], "N3": [-2.78, 2.12, -0.48], "O259": [1.6, -0.77, 3.11]}, "PBEsol's initial-state changes of the near atoms' lines, with no hole, eV": {"Si100 2p": 2.11, "N30 1s": 1.24, "N32 1s": 1.11, "N62 1s": 1.05, "O219 1s": 2.28, "Si124 2p": 1.08, "Si158 2p": 1.31, "Si134 2p": 0.9, "Si163 2p": 0.89, "Si188 2p": 0.65, "N40 1s": 0.76, "Si149 2p": 0.5, "N64 1s": 0.89, "N31 1s": 0.59, "N3 1s": 0.58, "O259 1s": 0.84}}, {"charge": "0", "net_spin_moment_mu_B": 1, "hirshfeld_spins_in_dft's_HSE06": {"Si100": 0.63}, "Fermi levels at which our DFT code's HSE06 has it lowest of the charges that stayed at the defect, in eV over the valence edge of amorphous Si₃N₄ where that layer comes nearest, in a gap of 4.44 eV": [1.39, 2.68], "place": "2.3 Å into the amorphous Si₃N₄ from interface 1", "atoms_with_a_hole": [{"atom": "Si100", "which": "0.0 Å from the defect's centre", "place": "2.3 Å into the amorphous Si₃N₄ from interface 1", "bonds_angstrom": {"N30": 1.714, "N32": 1.779, "N62": 1.78}, "bond_angles_degrees": [98, 102, 113], "iao_charge": 1.12, "size_check_eV": 0.0}, {"atom": "O219", "which": "2.3 Å from the defect's centre", "place": "2.1 Å into the amorphous Si₃N₄ from interface 1", "bonds_angstrom": {"Si124": 1.685, "Si158": 1.695}, "bond_angles_degrees": [115], "iao_charge": -0.9, "O 1s shift, eV": {"HSE06": -0.73, "r²SCAN": -0.75, "PBEsol": -0.73}, "parts_of_PBEsol's_shift_eV": {"initial_state": 0.2, "final_state": -0.93}, "change_eV": {"HSE06": 0.0, "r²SCAN": 0.0, "PBEsol": 0.0}, "parts_of_PBEsol's_change_eV": {"initial_state": 0.13, "final_state": -0.13}, "size_check_eV": 0.0}, {"atom": "N32", "which": "1.8 Å from the defect's centre", "place": "0.6 Å into the amorphous Si₃N₄ from interface 1", "bonds_angstrom": {"Si158": 1.714, "Si163": 1.734, "Si100": 1.779}, "bond_angles_degrees": [108, 121, 121], "iao_charge": -1.12, "N 1s shift, eV": {"HSE06": 0.35, "r²SCAN": 0.34, "PBEsol": 0.34}, "parts_of_PBEsol's_shift_eV": {"initial_state": 0.23, "final_state": 0.11}, "change_eV": {"HSE06": -0.09, "r²SCAN": -0.09, "PBEsol": -0.08}, "parts_of_PBEsol's_change_eV": {"initial_state": 0.03, "final_state": -0.11}, "size_check_eV": 0.0}], "near_atoms_angstrom": {"Si100": [0.0, 0.0, 0.0], "N30": [0.35, 1.68, 0.05], "N32": [-0.07, -0.41, 1.73], "N62": [1.5, -0.54, -0.79], "O219": [-0.21, -2.32, 0.21], "Si124": [1.37, -2.15, -0.33], "Si134": [1.89, 1.97, 0.63], "Si158": [-0.45, -2.07, 1.87], "Si188": [-0.97, 2.69, 0.35], "H97": [-0.55, 2.35, -1.83], "Si163": [0.94, 0.4, 2.89], "N3": [-2.49, 2.04, -0.23], "Si149": [3.07, 0.16, -1.23], "H85": [0.84, 0.7, -3.17], "N40": [2.05, 1.49, 2.27], "N31": [3.28, 1.51, -0.24], "N64": [2.46, -2.62, 0.95]}, "PBEsol's initial-state changes of the near atoms' lines, with no hole, eV": {"Si100 2p": 0.17, "N30 1s": 0.05, "N32 1s": 0.03, "N62 1s": 0.05, "O219 1s": 0.13, "Si124 2p": 0.03, "Si134 2p": 0.01, "Si158 2p": 0.02, "Si188 2p": 0.0, "Si163 2p": 0.0, "N3 1s": 0.06, "Si149 2p": -0.02, "N40 1s": 0.01, "N31 1s": 0.0, "N64 1s": 0.02}}, {"charge": "−1", "net_spin_moment_mu_B": 0, "Fermi levels at which our DFT code's HSE06 has it lowest of the charges that stayed at the defect, in eV over the valence edge of amorphous Si₃N₄ where that layer comes nearest, in a gap of 4.44 eV": [2.7, 4.44], "place": "2.5 Å into the amorphous Si₃N₄ from interface 1", "atoms_with_a_hole": [{"atom": "Si100", "which": "0.0 Å from the defect's centre", "place": "2.5 Å into the amorphous Si₃N₄ from interface 1", "bonds_angstrom": {"N30": 1.787, "N62": 1.932, "N32": 1.968}, "bond_angles_degrees": [91, 93, 98], "iao_charge": 0.6, "Si 2p shift, eV": {"HSE06": -2.1, "r²SCAN": -2.15, "PBEsol": -1.92}, "parts_of_PBEsol's_shift_eV": {"initial_state": -1.93, "final_state": 0.01}, "change_eV": {"HSE06": -2.21, "r²SCAN": -2.26, "PBEsol": -2.03}, "parts_of_PBEsol's_change_eV": {"initial_state": -1.87, "final_state": -0.16}, "size_check_eV": 0.01}, {"atom": "O219", "which": "2.5 Å from the defect's centre", "place": "2.0 Å into the amorphous Si₃N₄ from interface 1", "bonds_angstrom": {"Si158": 1.674, "Si124": 1.675}, "bond_angles_degrees": [114], "iao_charge": -0.91, "O 1s shift, eV": {"HSE06": -2.01, "r²SCAN": -2.0, "PBEsol": -1.92}, "parts_of_PBEsol's_shift_eV": {"initial_state": -1.05, "final_state": -0.87}, "change_eV": {"HSE06": -1.27, "r²SCAN": -1.25, "PBEsol": -1.19}, "parts_of_PBEsol's_change_eV": {"initial_state": -1.12, "final_state": -0.07}, "size_check_eV": -0.01}, {"atom": "N32", "which": "2.0 Å from the defect's centre", "place": "0.6 Å into the amorphous Si₃N₄ from interface 1", "bonds_angstrom": {"Si158": 1.69, "Si163": 1.705, "Si100": 1.968}, "bond_angles_degrees": [108, 120, 126], "iao_charge": -1.12, "N 1s shift, eV": {"HSE06": -1.21, "r²SCAN": -1.18, "PBEsol": -1.11}, "parts_of_PBEsol's_shift_eV": {"initial_state": -1.05, "final_state": -0.06}, "change_eV": {"HSE06": -1.65, "r²SCAN": -1.61, "PBEsol": -1.53}, "parts_of_PBEsol's_change_eV": {"initial_state": -1.26, "final_state": -0.27}, "size_check_eV": 0.01}], "near_atoms_angstrom": {"Si100": [0.0, 0.0, 0.0], "N30": [0.57, 1.67, 0.26], "N62": [1.76, -0.54, -0.57], "N32": [0.16, -0.45, 1.91], "O219": [0.07, -2.5, 0.49], "Si124": [1.6, -2.12, -0.06], "Si188": [-0.71, 2.7, 0.58], "H97": [-0.3, 2.38, -1.59], "Si158": [-0.19, -2.09, 2.09], "Si134": [2.11, 1.91, 0.82], "N3": [-2.25, 2.1, -0.01], "H85": [1.09, 0.71, -2.93], "Si163": [1.15, 0.34, 3.05], "Si149": [3.3, 0.13, -1.0], "N40": [2.3, 1.44, 2.46], "N39": [-1.37, 2.77, 2.22], "N31": [3.52, 1.51, -0.03]}, "PBEsol's initial-state changes of the near atoms' lines, with no hole, eV": {"Si100 2p": -1.87, "N30 1s": -1.05, "N62 1s": -1.22, "N32 1s": -1.26, "O219 1s": -1.12, "Si124 2p": -0.83, "Si188 2p": -0.74, "Si158 2p": -1.04, "Si134 2p": -0.77, "N3 1s": -0.6, "Si163 2p": -0.96, "Si149 2p": -0.8, "N40 1s": -0.76, "N39 1s": -0.57, "N31 1s": -0.67}}], "agreement_of_the_functionals_on_the_changes": {"margin": 0.1, "all methods": {"on_each_atom's_sign": {"agree": 5, "disagree": 0, "too_close_to_tell": 2}, "on_each_pair's_order": {"agree": 20, "disagree": 0, "too_close_to_tell": 1}}, "r²SCAN against HSE06": {"on_each_atom's_sign": {"agree": 5, "disagree": 0, "too_close_to_tell": 2}, "on_each_pair's_order": {"agree": 20, "disagree": 0, "too_close_to_tell": 1}, "mean_difference": -0.00857, "mean_absolute_difference_as_percent_of_the_mean_size": 2.1, "mean_absolute_difference_in_changes_between_atoms_as_percent_of_their_mean_size": 2.1}, "PBEsol against HSE06": {"on_each_atom's_sign": {"agree": 5, "disagree": 0, "too_close_to_tell": 2}, "on_each_pair's_order": {"agree": 20, "disagree": 0, "too_close_to_tell": 1}, "mean_difference": 0.02, "mean_absolute_difference_as_percent_of_the_mean_size": 7.4, "mean_absolute_difference_in_changes_between_atoms_as_percent_of_their_mean_size": 7.5}}, "median minutes for one hole on 32 CPUs, with each functional starting from the last one's orbitals": {"PBEsol": 3.2, "r²SCAN": 4.4, "HSE06": 16.1}, "run_times": ["single points of the ground state in VASP, in PBEsol, then r²SCAN, then HSE06, 4 runs (263 to 264 atoms): 1,879 to 3,519 s each on 32 vCPUs (AMD EPYC, Intel Xeon).", "single points with a core hole in VASP, in PBEsol, then r²SCAN, then HSE06, 23 runs (263 to 264 atoms): 908 to 6,161 s each on 32 vCPUs (AMD EPYC, Intel Xeon).", "single points with a core hole in VASP, in PBEsol, then r²SCAN, 2 runs (263 atoms): 2,200 to 2,431 s each on 32 vCPUs (AMD EPYC, Intel Xeon).", "single points with a core hole and no empty bands in VASP, from PBEsol's ground state, in PBEsol (263 atoms): 295 s on 32 vCPUs (AMD EPYC)."]}